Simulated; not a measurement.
{"formula": "Rb3Sc2UTe6", "space_group": "C2/m", "property": "effective masses", "method": {"name": "r²SCAN+rVV10 without spin–orbit coupling or phonons, as the bare bands' conductivity masses, averaged over each edge's carriers at 300 K", "program": "The DFT code and BoltzTraP2 26.3.1", "known_error": "We have no test on magnets or on bands as narrow as its holes', whose masses depend strongly on the functional, and whose real carriers often hop as small polarons."}, "notes": ["A carrier's mass is the harmonic mean over directions.", "The distance to the next band is the least at one k-point, among the states within 0.1 eV of the edge.", "A density-of-states mass is that of one band with both spins which would hold as many carriers.", "The moments are held in their order, which a real crystal may have lost at 300 K. Another order, even of nearly the same energy, can halve or double a heavy mass.", "Values are capped at 50 mₑ. A heavier mass is only rough, and the interpolation's noise can make it far too light.", "In reality an actinide's 5f bands are much changed by spin–orbit coupling and by correlation, which are left out, so the figures for any edge that is made of them are only a rough guide.", "Coordinates of k are in the reciprocal axes of the conventional cell.", "The remaining notes are on the crystal's structure and ground state.", "A partly filled 5f shell has several states in r²SCAN, and a calculation can end in one that is up to 0.1 eV per atom above the lowest, with another gap and another ranking of the magnetic orders.", "The ground state's moments on uranium are the spins alone, without the orbital moments that spin–orbit coupling brings. The real moments on uranium, and their order, may be quite different, or they may vanish.", "The ground state's two gaps alone don't show whether spin–orbit coupling has inverted the bands.", "With spin–orbit coupling a gap in r²SCAN+rVV10 is usually too narrow, unless the bands are inverted, so it needn't be nearer the real one than the gap without.", "r²SCAN+rVV10 can choose the wrong magnetic order, or give one to a crystal that really has none."], "caution": "Some of these results are doubtful; see the notes after them.", "structure": {"cell": {"a": 7.642, "b": 13.233, "c": 8.793, "beta": 106.9}, "sites": [["Rb", "2a", 0, 0, 0], ["Rb", "4g", 0, 0.3392, 0], ["Sc", "4h", 0, 0.1674, 0.5], ["U", "2d", 0, 0.5, 0.5], ["Te", "4i", 0.2135, 0, 0.6948], ["Te", "8j", 0.2416, 0.3243, 0.6973]], "relaxed_in": "r²SCAN+rVV10", "starting_structure": "a calculated one from the Alexandria database"}, "values": {"electron_mass_mₑ": 0.61, "electron_masses_by_direction_mₑ": {"at 5° from the normal to the ab plane": 1.0, "across that direction": 0.51}, "electron_density_of_states_mass_mₑ": 0.96, "effective_density_of_conduction_states_at_300_K_per_cm3": 2.4e+19, "conduction_bottom_at": "zone-boundary point k = (0, 1, 0)", "distance_to_the_next_conduction_band_of_its_spin_eV": 0.1, "distance_to_the_conduction_bottom_of_the_other_spin_eV": 0.13, "hole_mass_mₑ": 4.3, "hole_masses_by_direction_mₑ": {"along b": 2.9, "along a": 2.9, "normal to the ab plane": "over 50"}, "hole_density_of_states_mass_mₑ": 4.3, "effective_density_of_valence_states_at_300_K_per_cm3": 2.2e+20, "valence_top_at": "near k = (0.66, 0, −0.51)", "distance_to_the_next_valence_band_of_its_spin_eV": 0.0, "distance_to_the_valence_top_of_the_other_spin_eV": 1.14}, "ground_state": {"method": "r²SCAN+rVV10", "program": "dft", "energy_above_hull_meV_per_atom": 10, "magnetic_order": "ferromagnetic", "kind_of_order_is_decided_in_this_method": false}, "notes_on_the_results": {"notes": ["Spin–orbit coupling, which is left out, takes much of r²SCAN+rVV10's gap, so the real masses may be far from these, and even several times lighter.", "Holes, whose edge lies at a point near k = (0.66, 0, −0.51): 2.89 mₑ along b, 2.90 along a and 380 normal to the ab plane, with a harmonic mean of 4.33. Their density-of-states mass, that of one band with both spins which would hold as many carriers as all their valleys do, is 4.28 mₑ. At the edge's own wavevector, the next band of its spin lies 0.12 eV lower. Among the states within 0.1 eV of the edge, that vertical distance falls to zero. The other spin's edge lies about 1.14 eV lower.", "The gap of these bands, 0.24 eV, is well under HSE06's, 1.19, so their edges may be other states than the real ones, or have other shapes.", "The remaining notes are on the crystal's structure and ground state.", "The magnetic order is undecided, since the lowest states are too close to rank with confidence. The spins lie 7.6 Å or more apart and hardly couple, so they would be paramagnetic at all but the lowest temperatures.", "The gap depends on the order: in r²SCAN+rVV10 and on the same k-points, another state, with opposed spins and no net moment, has a gap that is 0.09 eV wider.", "In r²SCAN+rVV10, a gap as narrow as this crystal's is often half the real one, or less."]}, "run_times": {"this_property": ["r²SCAN+rVV10 single point with band energies, 7 runs (12 atoms, 128 k-points, spin-polarised): from 37 s (bands at 44 k-points) to 2.7 min (bands at 320 k-points) on 16 vCPUs, summing to 10 min.", "BoltzTraP2, band interpolation and Boltzmann transport (12 atoms, 9 bands, 558 irreducible k-points): 30 s on 4 vCPUs (AMD EPYC).", "Together these used 2.8 vCPU-hours."]}}